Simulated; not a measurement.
{"formula": "Ag2NiSnF8", "space_group": "P2/m", "property": "band gap", "method": {"name": "HSE06, without phonons or spin–orbit coupling, but for the values that name the coupling", "program": "dft", "known_error": "In our tests on 44 magnetic insulators of 3d metals, HSE06 missed the measured gap, mostly an edge of absorption, by 0.7 eV on average, and was usually too wide."}, "notes": ["Whether the gap is direct is judged in the zone of the magnetic cell, which is twice as large as the crystal's primitive cell and folds its bands.", "Excitations within a partly filled d shell can absorb light far below this gap.", "That is with the moments along c, and is only an estimate, since a magnet's band edges may be other states in the two methods.", "The remaining notes are on the crystal's structure and ground state.", "r²SCAN+U can choose the wrong magnetic order, or give one to a crystal that really has none."], "structure": {"cell": {"a": 5.054, "b": 6.361, "c": 5.578, "beta": 91.76}, "sites": [["Ag", "2i", 0, 0.23, 0], ["Ni", "1g", 0.5, 0, 0.5], ["Sn", "1h", 0.5, 0.5, 0.5], ["F", "2m", 0.2725, 0, 0.223], ["F", "2n", 0.264, 0.5, 0.2143], ["F", "4o", 0.2947, 0.263, 0.6372]], "relaxed_in": "r²SCAN+U (U = 2.4 eV on Ni)", "starting_structure": "a calculated one from the Alexandria database"}, "values": {"band_gap_eV": 3.15, "gap_type": "indirect", "least_direct_gap_eV": 3.22, "band_gap_with_spin_orbit_eV": 3.08, "sizes_of_the_largest_moments_within_atomic_spheres_μB": {"Ni": 1.73}}, "ground_state": {"method": "r²SCAN+U", "program": "dft", "energy_above_hull_meV_per_atom": 80, "band_gap_eV": 1.74, "band_gap_with_spin_orbit_eV": 1.67, "magnetic_order": "antiferromagnetic"}, "notes_on_the_results": {"notes": ["The gap with spin–orbit coupling is HSE06's, less the 0.07 eV that the coupling takes from the gap in r²SCAN+U on this structure."]}, "run_times": {"this_property": ["HSE06 single point with band energies (24 atoms, 30 k-points, bands at 4 k-points, spin-polarised): 98 s on 16 vCPUs (AMD EPYC)."]}}